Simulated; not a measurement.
{"formula": "Ca5InAl2", "space_group": "I4/mcm", "property": "plasma frequency and Fermi velocity", "method": {"name": "r²SCAN", "program": "The DFT code and BoltzTraP2 26.3.1", "known_error": "In our tests on 28 metals, its plasma frequencies missed the measured ones by 13% in the median and were mostly too high, most of all in the magnets Fe and FeSn, at 1.7 and 2.6 times the measured."}, "notes": ["BoltzTraP2 interpolated the bands from 301 irreducible k-points. The sums over the Fermi surface are at 300 K, without spin–orbit coupling. The plasma frequency is Drude's, unscreened. All electrons are taken to have one mean free path λ, which isn't calculated. Correlations that make electrons heavier are left out.", "These are the figures of the magnetic order that is given, and can change much with that order."], "caution": "The crystal's structure or ground state is in some doubt; see the notes after the results.", "values": {"plasma_frequency_eV": 2.3, "rms_fermi_velocity_1e5_m_per_s": 3.4, "resistivity_times_mean_free_path_1e-16_ohm_m2": 34.5, "lowest_plasma_frequency_eV": 2.03, "highest_plasma_frequency_eV": 2.75, "resistivity_times_mean_free_path_along_best_axis_1e-16_ohm_m2": 26.1, "resistivity_times_mean_free_path_along_worst_axis_1e-16_ohm_m2": 41.1, "spin_polarisation_of_current_percent": 18}, "structure": {"cell": {"a": 8.205, "c": 15.074}, "sites": [["Ca", "4c", 0, 0, 0], ["Ca", "16l", 0.177, 0.677, 0.1427], ["In", "4a", 0, 0, 0.25], ["Al", "8h", 0.3902, 0.8902, 0]], "relaxed_in": "r²SCAN", "starting_structure": "a calculated one from the Alexandria database"}, "ground_state": {"method": "r²SCAN", "program": "dft", "energy_above_hull_meV_per_atom": 25, "magnetic_order": "ferromagnetic", "kind_of_order_is_decided_in_this_method": false}, "notes_on_the_results": {"notes": ["The plasma frequency is 2.03 eV in the ab plane and 2.75 along c, with a root mean square of 2.30.", "The resistivity times λ is 41.1 × 10⁻¹⁶ Ω m² in the ab plane and 26.1 along c, with a harmonic mean of 34.5.", "The mean plasma frequency is 1.77 eV for the majority spin and 1.47 eV for the minority spin, which add in squares. In these sums the two spins have 0.32 and 0.23 states per eV and atom, with root-mean-square velocities of 3.45 and 3.34 × 10⁵ m/s. With one relaxation time, the current's spin polarisation is 18%, in favour of the majority spin.", "The remaining notes are on the crystal's structure and ground state.", "The magnetic order is undecided, since no order with opposed spins was tried. DFT often gives a metal weak moments that the real one lacks, so this one's may not be real."]}, "run_times": {"this_property": ["r²SCAN single point with band energies, 7 runs (16 atoms, 200 k-points, spin-polarised): from 29 s (bands at 20 k-points) to 83 s (bands at 320 k-points) on 16 vCPUs (AMD EPYC), summing to 7.1 min.", "BoltzTraP2, band interpolation and Boltzmann transport, 4 runs (16 atoms): from 4 s (16 bands, 20 irreducible k-points) to 6 s (19 bands, 301 irreducible k-points) on 4 vCPUs (AMD EPYC), summing to 18 s.", "Together these used 1.9 vCPU-hours."]}}